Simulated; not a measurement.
{"formula": "V4MnRu", "space_group": "Cmmm", "property": "magnetocrystalline anisotropy and orbital moments", "method": {"name": "r²SCAN with spin–orbit coupling, in the projected form, by second variation, summed by tetrahedra", "program": "dft", "known_error": "On 20 ferromagnetic metals in our tests, given their measured structures and orders, it had the measured easy direction for 16 and the anisotropy constant within a factor of two for 10, but another order can reverse its sign. r²SCAN has no unique form for spins that can tilt. On 60 random magnets with small cells, in the DFT code but with smearing, older PAW data and coarser k-meshes, the spin–orbit part in its multicollinear form, which we trust less, differed from the projected form's by a median of 21%, and had the other sign for 6. In the projected form, second variation came within 10% of self-consistent runs for 56 of the 58 of those that had both."}, "notes": ["The anisotropy is for 0 K, and includes the dipolar energy. We haven't tested the orbital moments against measurements.", "The remaining notes are on the crystal's structure and ground state.", "r²SCAN can give a metal moments that are too large, or that the real one lacks, and can choose the wrong order."], "values": {"anisotropy_constant_MJ_per_m3": 0.17, "anisotropy_energy_meV_per_magnetic_atom": 0.017, "easy_axis": "b", "direction_is_clear_of_the_k_point_error": true, "orbital_moments_μB": {"spins along b": {"V1": -0.015, "V2": -0.015, "Mn": 0.014, "Ru": 0.015}, "spins along a": {"V1": -0.016, "V2": -0.012, "Mn": 0.01, "Ru": 0.015}}}, "structure": {"cell": {"a": 4.173, "b": 8.96, "c": 4.163}, "sites": [["V", "4i", 0, 0.3331, 0], ["V", "4j", 0, 0.1646, 0.5], ["Mn", "2a", 0, 0, 0], ["Ru", "2c", 0.5, 0, 0.5]], "relaxed_in": "r²SCAN", "starting_structure": "a calculated one from the Alexandria database"}, "ground_state": {"method": "r²SCAN", "program": "dft", "energy_above_hull_meV_per_atom": 42, "magnetic_order": "antiferromagnetic"}, "notes_on_the_results": {"notes": ["In the calculated order, spins are opposed in all of the Mn–V2 pairs at 2.55 Å and in all of the V1–V1 pairs at 2.56 Å. An element's sites are numbered as they come in the structure. The real crystal's pattern can be another.", "Spin–orbit coupling is added to the collinear state by second variation. In r²SCAN the spin moments within atomic spheres are V1 ±0.79, V2 ±0.83, Mn ±1.92, Ru ±0.35 μB. The magnetic atoms are taken to be those of V1, V2 and Mn.", "The easiest direction is b. Spins along a cost 0.0167 meV per magnetic atom more, and along c, the hardest, 0.0169. The barrier between the first two is K = 0.171 MJ/m³, to within about 0.019 from the k-points and how they are summed.", "In meV per magnetic atom, the energy along a less that along b is made of +0.0180 from spin–orbit coupling in second variation with smearing, −0.0011 from removing the smearing and −0.0002 from the dipolar fields between the atoms (without a sample's shape). Half the change in each element's spin–orbit energy is V +0.0111, Mn −0.0005, Ru +0.0073. That splits what two elements cause together equally between them, and would add up to the first part if second order were exact.", "Orbital moments are means over a site's atoms, projected on orthogonalised (Löwdin) atomic orbitals, in second variation, and positive where parallel to the atom's spin.", "The dipolar part is summed over the spin density of the run without spin–orbit coupling. It leaves out each atom's field on itself, taking an atom to be all the points that lie nearest to it. With touching spheres as the atoms, it would be −0.0003 meV per magnetic atom, in place of −0.0002.", "In its projected form, r²SCAN sees the spin density only along the direction that is being tested, so a tilt of the spins away from that direction has no exchange field.", "The finest k-mesh has 2,592 points. The directions' energies are summed on it by tetrahedra, which have no smearing but converge more slowly with the k-mesh. The density, the spin and orbital moments and the elements' shares have a Gaussian smearing of 0.1 eV. The PAW data and the cutoff, of 528 eV, are the defaults of the DFT code."]}, "run_times": {"this_property": ["r²SCAN single point (12 atoms, 324 k-points, spin-polarised): 24 s on 8 vCPUs (Intel Xeon).", "NumPy and SciPy, dipolar sum over the spin density: 4 s on 8 vCPUs (Intel Xeon).", "r²SCAN single point with force-theorem magnetic anisotropy, continued from the converged state (12 atoms, 324 k-points, 2,592-point k-mesh for the non-self-consistent bands, spin-polarised): 6.9 min on 8 vCPUs (Intel Xeon).", "Together these used 59 vCPU-minutes."]}}